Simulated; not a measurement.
{"formula": "PdAu2Te6", "space_group": "P-31m", "property": "orbital make-up of the electronic states", "method": {"name": "r²SCAN+rVV10, with Löwdin's projections of the states", "program": "our DFT code", "known_error": "In our tests on 61 crystals, our DFT code and VASP agreed within 0.05 eV on a centre and 1 point on a share nine times in ten, but another choice of orbitals often changes a share by 10 to 60% of itself, and typically moves a centre by 0.1 eV, or by 0.3 for an early metal's d and 0.7 for a metal's p."}, "notes": ["Our DFT code projects the states on free atoms' orbitals, made orthogonal by Löwdin's method, and our own script averages over energy, so counts and shares are approximate.", "A shell's centre is the mean energy of the middle 80% of its filled states, over all its element's atoms, and its marks are the means around their 10% and 90% points. Its count includes its share of the bonds, so a formally empty shell has one too.", "Energies are from the Fermi level, and states are counted down to −12 eV, or −17 for Te 5s and Te 5p. A shell may have gaps between its marks, so its centre is a mean and needn't be a level. Weight in a distant band can pull a mark far out, and the centre too.", "Densities of states are of both spins, and are converged to about 5%, except beside narrow peaks and in dips. Those at the Fermi level are averaged over about 0.1 eV, so beside a steep edge they take in its tail.", "The rest of the states lies in shells that aren't named, such as most elements' outer s, or in no orbital, as between the atoms. Most metals' empty p shells aren't projected on, so their neighbours' counts and shares take in part of that weight.", "These states are calculated without spin–orbit coupling, which would split Au 5d and Te 5p."], "values": {"filled_shells": {"Pd 4d": {"electrons_per_atom": 9.1, "centre_eV": -3.77, "lower_mark_eV": -5.4, "upper_mark_eV": -2.3}, "Au 5d": {"electrons_per_atom": 9.5, "centre_eV": -4.98, "lower_mark_eV": -6.1, "upper_mark_eV": -3.3}, "Te 5s": {"electrons_per_atom": 1.9, "centre_eV": -11.66, "lower_mark_eV": -13.1, "upper_mark_eV": -6.3}, "Te 5p": {"electrons_per_atom": 4.1, "centre_eV": -3.5, "lower_mark_eV": -6.4, "upper_mark_eV": -0.8}}, "states_at_the_fermi_level_per_eV_per_atom": 0.51, "mean_states_per_eV_per_atom_in_ranges_from_the_fermi_level": {"−1.5 to 0 eV": 0.48, "−0.3 to 0 eV": 0.5, "0 to 0.3 eV": 0.49, "0 to 1.5 eV": 0.52}, "shares_at_the_fermi_level_percent": {"Te 5p": 73, "Pd 4d": 9, "Au 5d": 8, "Te 5s": 4, "the rest": 7}, "states_at_the_fermi_level_per_eV_per_atom_of_its_element": {"Pd 4d": 0.4, "Au 5d": 0.18, "Te 5s": 0.029, "Te 5p": 0.56}}, "structure": {"cell": {"a": 7.167, "c": 5.128}, "sites": [["Pd", "1a", 0, 0, 0], ["Au", "2c", "1/3", "2/3", 0], ["Te", "6k", 0.3217, 0, 0.2818]], "relaxed_in": "r²SCAN+rVV10", "starting_structure": "a calculated one from the Alexandria database"}, "ground_state": {"method": "r²SCAN+rVV10", "program": "our DFT code", "energy_above_hull_meV_per_atom": 7, "magnetic_order": "none"}, "notes_on_the_results": {"notes": ["Within 1.5 eV of the Fermi level the density of states, per eV and atom and averaged over about 0.1 eV, is highest (0.60) at −1.40 eV. Within 1.5 eV of the Fermi level it is lowest (0.35) at −0.55 eV."]}, "run_times": {"this_property": ["Our DFT code, r²SCAN+rVV10 single point with density of states (9 atoms, 252 k-points, 1,573-point k-mesh for the density of states): 22 s on 16 vCPUs (AMD EPYC)."]}}